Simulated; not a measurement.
{"formula": "Ru7B3", "space_group": "P6_3mc", "property": "orbital make-up of the electronic states", "method": {"name": "r²SCAN, with Löwdin's projections of the states", "program": "our DFT code", "known_error": "In our tests on 61 crystals, our DFT code and VASP agreed within 0.05 eV on a centre and 1 point on a share nine times in ten, but another choice of orbitals often changes a share by 10 to 60% of itself, and typically moves a centre by 0.1 eV, or by 0.3 for an early metal's d and 0.7 for a metal's p."}, "notes": ["Our DFT code projects the states on free atoms' orbitals, made orthogonal by Löwdin's method, and our own script averages over energy, so counts and shares are approximate.", "A shell's centre is the mean energy of the middle 80% of its filled states, over all its element's atoms, and its marks are the means around their 10% and 90% points. Its count includes its share of the bonds, so a formally empty shell has one too.", "Energies are from the Fermi level, and states are counted down to −12 eV, or −17 for B 2p. A shell may have gaps between its marks, so its centre is a mean and needn't be a level. Weight in a distant band can pull a mark far out, and the centre too.", "Densities of states are of both spins, and are converged to about 5%, except beside narrow peaks and in dips. Those at the Fermi level are averaged over about 0.1 eV, so beside a steep edge they take in its tail.", "The rest of the states lies in shells that aren't named, such as most elements' outer s, or in no orbital, as between the atoms. Most metals' empty p shells aren't projected on, so their neighbours' counts and shares take in part of that weight."], "values": {"filled_shells": {"Ru 4d": {"electrons_per_atom": 7.1, "centre_eV": -3.38, "lower_mark_eV": -6.4, "upper_mark_eV": -0.7}, "B 2p": {"electrons_per_atom": 2.4, "centre_eV": -4.94, "lower_mark_eV": -6.9, "upper_mark_eV": -2.3}}, "states_at_the_fermi_level_per_eV_per_atom": 0.81, "mean_states_per_eV_per_atom_in_ranges_from_the_fermi_level": {"−1.5 to 0 eV": 0.79, "−0.3 to 0 eV": 0.71, "0 to 0.3 eV": 0.86, "0 to 1.5 eV": 0.84}, "shares_at_the_fermi_level_percent": {"Ru 4d": 93, "B 2p": 4, "the rest": 3}, "states_at_the_fermi_level_per_eV_per_atom_of_its_element": {"Ru 4d": 1.09, "B 2p": 0.096}}, "structure": {"cell": {"a": 7.461, "c": 4.702}, "sites": [["Ru", "2b", "1/3", "2/3", 0], ["Ru", "6c", 0.1215, 0.8785, 0.1711], ["Ru", "6c", 0.457, 0.543, 0.4979], ["B", "6c", 0.1897, 0.8103, 0.7604]], "relaxed_in": "r²SCAN", "starting_structure": "a measured one from the Crystallography Open Database"}, "ground_state": {"method": "r²SCAN", "program": "our DFT code", "energy_above_hull_meV_per_atom": 72, "magnetic_order": "none"}, "notes_on_the_results": {"notes": ["Within 1.5 eV of the Fermi level the density of states, per eV and atom and averaged over about 0.1 eV, is highest (1.08) at −1.15 eV. It stays above half of that from −1.63 to +1.33 eV. Within 1.5 eV of the Fermi level it is lowest (0.45) at the upper end of that range."]}, "run_times": {"this_property": ["Our DFT code, r²SCAN single point with density of states (20 atoms, 288 k-points, 1,400-point k-mesh for the density of states): 40 s on 16 vCPUs (AMD EPYC)."]}}